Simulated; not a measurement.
{"formula": "PdGaO2", "space_group": "R-3m", "property": "Bader charges", "method": {"name": "r²SCAN, with Bader's analysis of the density", "program": "our DFT code", "known_error": "In our tests on over 100 crystals, our DFT code's and VASP's mean charges of an element differed by 0.01 e in the median, and by about 0.3 e at most, in perchlorates, where our DFT code's match a calculation with all the electrons."}, "notes": ["A Bader charge is not an oxidation state: in a salt it's usually smaller, and in an alloy it also counts how the atoms share the space.", "Our own script averages the atoms' charges, and gives any maximum of the density on a bond between two like atoms of a non-metal or metalloid to those atoms.", "Electrons between the atoms, as in an electride, count as an atom's unless the density has a maximum there."], "structure": {"cell": {"a": 2.928, "c": 18.221}, "sites": [["Pd", "3a", 0, 0, 0], ["Ga", "3b", 0, 0, 0.5], ["O", "6c", 0, 0, 0.111]], "relaxed_in": "r²SCAN", "starting_structure": "a calculated one from the Alexandria database"}, "values": {"mean_charges_e": {"Pd": 0.47, "Ga": 2.0, "O": -1.23}, "mean_basin_volumes_Å3": {"Pd": 17.0, "Ga": 6.8, "O": 10.7}}, "ground_state": {"method": "r²SCAN", "program": "our DFT code", "energy_above_hull_meV_per_atom": 21, "magnetic_order": "none"}, "run_times": {"this_property": ["Our DFT code, r²SCAN single point with Bader charges (4 atoms, 6,125 k-points): 18 s on 4 vCPUs (AMD EPYC)."]}}